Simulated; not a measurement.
{"formula": "K2MnP4O12", "space_group": "Cc", "property": "relaxed structure and formation energy", "method": {"name": "r²SCAN+U (U = 1.7 eV on Mn)", "program": "dft", "known_error": "On oxides and halides with a U in our tests, it missed measured formation enthalpies by 0.03 eV per atom and volumes by 1% on average. Its competing phases and elements may have used any of our builds. Put on one zero, their energies agreed within 0.13 meV per atom in nine of ten, but about one magnetic run in fifty ended in another state."}, "notes": ["A learned potential took the relaxation's first steps, and DFT finished it. No distortion of lower symmetry was looked for, except any that an order of spins or orbitals brings, so the crystal may be unstable against one.", "The hull is built from a list of measured and predicted phases of these elements, in the same method. Most of those were relaxed by a learned potential and then loosely by DFT, which in a few left the potential's cell as it was.", "The energies of the metals with a U, and of O₂, F₂ and Cl₂, each have a shift that is fitted to measured formation enthalpies.", "A label such as K1 counts that element's sites, in the structure's order.", "The formation energy is relative to bcc K, Mn's fitted energy, black P (measured enthalpies usually start from red P or else from white P, which lies higher) and O₂'s fitted energy.", "Our list of phases has no other structure of this formula, so none was compared.", "In our tests on oxides of divalent Mn or Ni, the gap in r²SCAN with a U was mostly too narrow, by up to 1.8 eV.", "r²SCAN+U can choose the wrong magnetic order, or give one to a crystal that really has none."], "caution": "Some of these results are doubtful; see the notes after them.", "values": {"formation_energy_eV_per_atom": -2.496, "energy_above_hull_meV_per_atom": 0, "band_gap_eV": 4.37, "gap_is_direct": true, "least_direct_gap_eV": 4.37, "density_g_per_cm3": 2.78, "volume_Å3_per_atom": 14.12, "magnetic_order": "antiferromagnetic", "kind_of_order_is_decided_in_this_method": false, "net_moment_μB_per_formula_unit": 0.0, "dimensions_of_bonding": 3, "is_polar": true, "nearest_neighbours_Å": {"P–O": 1.47, "Mn–O": 2.12, "K–O": 2.63}, "neighbours": {"K1": "10 O at 2.81 to 3.47 Å [1 more O at 3.58 Å]", "K2": "8 O at 2.63 to 3.18 Å [2 more O at 3.78 to 3.87 Å]", "Mn": "6 O at 2.12 to 2.31 Å [MnO₆ octahedron, angles 82 to 105°]", "P1, P2, P3 and P4": "4 O at 1.47 to 1.61 Å", "O1, O5 and O12": "1 P at 1.49 to 1.50 Å, 1 Mn at 2.16 to 2.31 Å (P–O–Mn 124 to 142°) and 2 K at 2.73 to 3.24 Å", "O2 and O3": "2 P at 1.61 Å (133 to 135° apart) and 1 K at 2.84 to 3.11 Å", "O4": "2 P at 1.59 and 1.60 Å (145° apart) and 1 K at 3.19 Å", "O6": "1 P at 1.50 Å, 1 Mn at 2.12 Å (P–O–Mn 134°) and 2 K at 2.93 and 3.38 Å", "O7": "1 P at 1.47 Å and 2 K at 2.63 and 2.81 Å", "O8": "1 P at 1.49 Å and 1 Mn at 2.13 Å (P–O–Mn 133°)", "O9": "2 P at 1.60 Å (136° apart)", "O10": "1 P at 1.48 Å and 3 K (1 at 2.70, 1 at 2.84 and 1 at 3.25 Å)", "O11": "1 P at 1.49 Å, 1 Mn at 2.13 Å (P–O–Mn 134°) and 1 K at 3.18 Å"}, "shortest_distances_of_other_pairs_Å": {"K–P": 3.55, "K–Mn": 3.68}, "lowest_mixture_of_other_formulas": [{"formula": "KMnP3O9", "space_group": "P-6c2", "share_of_atoms": 0.737, "formation_energy_eV_per_atom": -2.479, "structure_is_from": "the Materials Project"}, {"formula": "KPO3", "space_group": "P2_1/c", "share_of_atoms": 0.263, "formation_energy_eV_per_atom": -2.539, "structure_is_from": "the Materials Project"}], "energy_above_that_mixture_meV_per_atom": -2}, "structure": {"cell": {"a": 11.227, "b": 12.761, "c": 7.685, "beta": 102.9}, "sites": [["K", "4a", 0, 0.1241, 0], ["K", "4a", 0.2029, 0.3643, 0.8328], ["Mn", "4a", 0.3702, 0.1572, 0.1675], ["P", "4a", 0.0367, 0.1594, 0.4885], ["P", "4a", 0.1866, 0.3128, 0.3382], ["P", "4a", 0.2595, 0.0747, 0.7514], ["P", "4a", 0.4808, 0.0784, 0.6015], ["O", "4a", 0.0088, 0.2344, 0.6233], ["O", "4a", 0.0879, 0.221, 0.337], ["O", "4a", 0.0993, 0.4099, 0.2624], ["O", "4a", 0.1512, 0.089, 0.5793], ["O", "4a", 0.2382, 0.1428, 0.8995], ["O", "4a", 0.2556, 0.2845, 0.1989], ["O", "4a", 0.2559, 0.34, 0.519], ["O", "4a", 0.2711, 0.0408, 0.2762], ["O", "4a", 0.374, 0.1234, 0.6874], ["O", "4a", 0.4424, 0.4139, 0.8919], ["O", "4a", 0.4699, 0.0367, 0.0719], ["O", "4a", 0.4918, 0.1506, 0.4528]], "relaxed_in": "r²SCAN+U (U = 1.7 eV on Mn)", "before_relaxation": {"source": "a guess, made by putting other elements into another crystal's structure, and relaxing or resizing it with learned potentials", "space_group": "Cc", "cell": {"a": 11.298, "b": 12.845, "c": 7.812, "beta": 102.65}, "sites": [["K", "4a", 0, 0.1247, 0], ["K", "4a", 0.2008, 0.3633, 0.8211], ["Mn", "4a", 0.3675, 0.1553, 0.1598], ["P", "4a", 0.036, 0.1625, 0.4874], ["P", "4a", 0.1835, 0.3124, 0.33], ["P", "4a", 0.2596, 0.0766, 0.7442], ["P", "4a", 0.4781, 0.0789, 0.5929], ["O", "4a", 0.0067, 0.2377, 0.6182], ["O", "4a", 0.0861, 0.2224, 0.3366], ["O", "4a", 0.0953, 0.4067, 0.2492], ["O", "4a", 0.1517, 0.0962, 0.5776], ["O", "4a", 0.2418, 0.1427, 0.894], ["O", "4a", 0.2502, 0.2787, 0.1931], ["O", "4a", 0.252, 0.3446, 0.504], ["O", "4a", 0.268, 0.0385, 0.2616], ["O", "4a", 0.3726, 0.1245, 0.6792], ["O", "4a", 0.4442, 0.4118, 0.894], ["O", "4a", 0.4677, 0.0356, 0.0696], ["O", "4a", 0.4865, 0.1487, 0.4428]]}}, "notes_on_the_results": {"notes": ["The lowest orders that were compared lie within 1 meV per magnetic atom of each other, so in this method the crystal would order only below about 10 K, if at all, unless other pairs of spins couple more strongly.", "Through its 6 O, Mn shares corners with 6 P. Through their 4 O, P1 and P2 each share corners with 1 Mn and 2 P (P–O–P 133 to 145°). Through their 4 O, P3 and P4 each share corners with 2 Mn and 2 P (P–O–P 133 to 145°). That count leaves out K.", "The relaxed crystal is itself among the listed phases, one built by analogy with a form of K₂NiP₄O₁₂.", "The magnetic order is undecided, since the lowest states are too close to rank with confidence.", "The gap depends on the order: in r²SCAN+U and on the same k-points, another state, with a net moment of 5.0 μB per formula unit, has a gap that is 0.09 eV narrower.", "Occupations of the d shells' natural orbitals, out of 1 for each spin, with U = 1.7 eV on Mn: Mn, majority 1.00 × 3, 0.99 × 2 and minority 0.08, 0.07, 0.02 × 3.", "The band gap is direct, at Γ. The valence bands are as high at the zone-boundary point k = (0, 0, 0.5), to within 0.01 eV. Here k is in the reciprocal axes of the conventional cell."]}, "run_times": {"relaxation_and_ground_state": ["The learned potential PET-OMat, first guess at the structure, which DFT may not use (38 atoms): 24 s on 4 vCPUs (AMD EPYC).", "r²SCAN+U single point, 15 runs (spin-polarised): from 16 s (38 atoms, 24 k-points, light settings) to 86 s (38 atoms, 75 k-points) on 16 vCPUs (Intel Xeon), summing to 9.1 min.", "r²SCAN+U relaxation (38 atoms, 24 k-points, spin-polarised, 8 steps): 42 s on 16 vCPUs (Intel Xeon).", "r²SCAN+U single point with band energies, 2 runs (38 atoms, 75 k-points, spin-polarised): 2.6 min (bands at 29 k-points) and 3.6 min (bands at 109 k-points) on 16 vCPUs (Intel Xeon).", "Together these used 4.3 vCPU-hours."]}}